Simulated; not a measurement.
{"formula": "CsCuZrSe3", "space_group": "Cmcm", "property": "Seebeck coefficient against doping and temperature", "of": {"carriers": "electrons"}, "method": {"name": "Boltzmann equation at a constant relaxation time, on HSE06's bands with spin–orbit coupling, as our own script fitted them to its levels and r²SCAN's", "program": "The DFT code and BoltzTraP2 26.3.1", "known_error": "In our tests on 16 doped crystals with gaps under 1 eV in r²SCAN, it missed 66 measured coefficients by 20 μV/K in the median, and nine in ten by under 70. Our checks add no k-points between the lines that a note describes, so a value can occasionally be off by several times what they show, above all where many bands cross near an edge, as in a supercell."}, "notes": ["Each mass is that of one parabolic band with as many electrons and the same conductivity or Seebeck coefficient. Those are of the electrons alone, and count the undoped crystal's own among them.", "While one sign of carrier conducts, the coefficient depends on how the relaxation time changes with energy, and not on its length. The second set of values has scattering in proportion to the density of states, which in doped crystals missed measurements by more, nearly always falling short, and sometimes had the wrong sign.", "The highest power factor is sought among the dopings of 10¹⁷ to 10²¹ per cm³ that give the coefficient the carriers' own sign, and leave the Fermi level within 0.5 eV of the gap.", "Doping only moves the Fermi level in the static crystal's bands, which is crude at 10²¹ per cm³. Phonon drag and polarons are left out, and whether the crystal can be so doped or so heated isn't calculated.", "The remaining notes are on the crystal's structure and ground state.", "r²SCAN+rVV10 puts Cu's and Ag's filled d levels too high, so such a compound's gap is typically 0.6 to 1.1 eV too narrow, and can close."], "caution": "Some of these results are doubtful; see the notes after them.", "values": {"net_doping_per_cm3": [1e+18, 1e+19, 1e+20, 1e+21], "seebeck_coefficient_microvolt_per_K": {"300 K": [-601, -404, -213, -48], "600 K": [-672, -474, -276, -82], "900 K": [-488, -502, -307, -108]}, "seebeck_coefficient_with_scattering_by_density_of_states_microvolt_per_K": {"300 K": [-542, -347, -174, -70], "600 K": [-654, -458, -266, -92], "900 K": [-123, -489, -304, -108]}, "seebeck_coefficient_by_axis_microvolt_per_K": {"a": {"300 K": [-605, -407, -215, -49], "600 K": [-674, -476, -278, -81], "900 K": [-547, -503, -306, -105]}, "b": {"300 K": [-506, -309, null, null], "600 K": [null, null, null, null], "900 K": [null, null, null, null]}, "c": {"300 K": [-564, -366, -171, null], "600 K": [-632, -437, -242, null], "900 K": [319, -497, -350, -234]}}, "conductivity_over_relaxation_time_1e18_per_ohm_m_s": {"300 K": [0.043, 0.43, 4.2, 38], "600 K": [0.04, 0.4, 4.0, 37], "900 K": [0.05, 0.38, 3.8, 35]}, "conductivity_over_relaxation_time_by_axis_1e18_per_ohm_m_s": {"a": {"300 K": [0.12, 1.2, 12, 110], "600 K": [0.12, 1.2, 12, 110], "900 K": [0.14, 1.1, 11, 100]}, "b": {"300 K": [0.0027, 0.026, null, null], "600 K": [null, null, null, null], "900 K": [null, null, null, null]}, "c": {"300 K": [0.0044, 0.043, 0.39, null], "600 K": [0.0029, 0.029, 0.27, null], "900 K": [0.01, 0.027, 0.26, 2.8]}}, "undoped_seebeck_coefficient_microvolt_per_K": {"600 K": 129, "900 K": 60}, "undoped_seebeck_coefficient_with_scattering_by_density_of_states_microvolt_per_K": {"600 K": 652, "900 K": 407}, "undoped_seebeck_coefficient_by_axis_microvolt_per_K": {"a": {"600 K": -55, "900 K": -81}, "b": {"600 K": null, "900 K": null}, "c": {"600 K": 841, "900 K": 604}}, "undoped_conductivity_over_relaxation_time_1e18_per_ohm_m_s": {"600 K": 0.00097, "900 K": 0.036}, "undoped_conductivity_over_relaxation_time_by_axis_1e18_per_ohm_m_s": {"a": {"600 K": 0.0023, "900 K": 0.085}, "b": {"600 K": null, "900 K": null}, "c": {"600 K": 0.00058, "900 K": 0.021}}, "undoped_carriers_of_each_sign_per_cm3": {"600 K": 9600000000000000.0, "900 K": 3.9e+17}, "fermi_level_above_the_conduction_band_bottom_eV": {"300 K": [-0.11, -0.05, 0.02, 0.16], "600 K": [-0.28, -0.16, -0.03, 0.16], "900 K": [-0.45, -0.28, -0.1, 0.15]}, "conductivity_mass_in_electron_masses": {"300 K": [0.66, 0.66, 0.67, 0.73], "600 K": [0.7, 0.7, 0.71, 0.77], "900 K": [0.74, 0.74, 0.74, 0.81]}, "seebeck_mass_in_electron_masses": {"300 K": [2.3, 2.3, 2.3, 1.6], "600 K": [2.0, 2.0, 2.0, 1.4], "900 K": [1.7, 1.7, 1.7, 1.3]}, "highest_power_factor_over_relaxation_time_1e10_W_per_m_K2_s": {"300 K": 21, "600 K": 40, "900 K": 52}, "doping_at_that_power_factor_per_cm3": {"300 K": 2e+20, "600 K": 3e+20, "900 K": 4e+20}, "seebeck_coefficient_at_that_power_factor_microvolt_per_K": {"300 K": -151, "600 K": -173, "900 K": -181}, "gap_of_these_bands_eV": 0.95}, "structure": {"cell": {"a": 3.902, "b": 15.871, "c": 10.21}, "sites": [["Cs", "4c", 0, 0.2556, 0.25], ["Cu", "4c", 0, 0.534, 0.25], ["Zr", "4a", 0, 0, 0], ["Se", "4c", 0, 0.9418, 0.25], ["Se", "8f", 0, 0.3854, 0.5511]], "relaxed_in": "r²SCAN+rVV10", "starting_structure": "a measured one from the Crystallography Open Database"}, "ground_state": {"method": "r²SCAN+rVV10", "program": "dft", "energy_above_hull_meV_per_atom": 0, "magnetic_order": "none"}, "notes_on_the_results": {"notes": ["The bands are r²SCAN's, corrected by a fit to HSE06's own levels at 39 k-points. Near the edges the fit misses a point that is left out of it by about 2 meV, on average.", "The bands have a gap of 0.95 eV, against a gap of 0.48 eV in r²SCAN with spin–orbit coupling.", "Within 0.3 eV of their bottom, the conduction bands have minima at Γ (one valley), at the zone-boundary point k = (0, 0, 0.5) (one valley, 0.06 eV higher) and at the zone-boundary point k = (0.5, 0.5, 0) (one valley, 0.29 eV higher). Here k is in the reciprocal axes of the conventional cell. Valleys with a barrier of under 15 meV between them count as one. Where two bands cross, the interpolation can make the crossing look like a valley.", "The sums count the calculated bands' states within 1.2 eV of the band edges, with BoltzTraP2's limit on the Fermi function's argument (fd._FD_XMAX) set to 60. For the second set, our script finds the mean squared velocity at each energy in bins of 0.005 meV, on up to eight randomly shifted k-meshes.", "BoltzTraP2 interpolated the bands from 227 k-points that symmetry leaves distinct, and misses further points near the edges by about 1 meV. The crystal's lattice planes lie up to 10.2 Å apart, so each k-point near a band edge was put on a line of 12 across the zone, at right angles to those planes. As a check, the sums were repeated with lines of half as many, and with a Fourier series that is smoother from one line to the next, each time with other random shifts. That changes the given tables of Seebeck coefficients and conductivities by 4% or less, with a coefficient's size taken as at least 86 μV/K and at most 500. Any that it changes by over 5%, or doesn't give, is null, as is an axis's coefficient wherever its conductivity is. So is any mass or power factor that rests on one, or itself changes by over 10%, or whose best doping isn't settled. The values along an axis are null wherever it conducts under 2% as well as the best, since the fit's errors of a few meV can exceed the bands' own dispersion along it.", "The undoped crystal's own electrons and holes change the coefficient by 10 μV/K or more up to 10¹⁸ per cm³ at 900 K, and the second set's often at heavier doping and lower temperature too. Those values hang on the gap, and on giving electrons and holes the same relaxation time.", "The undoped values hang on the gap, and the coefficient above all on the assumption that electrons and holes have the same relaxation time. At 600 K they hold only for a perfect crystal, since a real one's defects can outnumber so few carriers. At 300 K so few carriers cross the gap that they aren't given.", "The values without an axis are for grains of all orientations side by side. It can conduct under 5% as well along b and along c as it does at best, so the coefficient there is of little use, and a few carriers of the other sign can set it."]}, "run_times": {"this_property": ["r²SCAN single point, 2 runs (12 atoms): 14 s (48 k-points) and 19 s (120 k-points) on 4 vCPUs (AMD EPYC).", "r²SCAN single point with band energies (12 atoms, 80 k-points, bands at 99 k-points): 15 s on 16 vCPUs (AMD EPYC).", "r²SCAN single point with band energies (12 atoms, 80 k-points, bands at 8 k-points): 19 s on 4 vCPUs (AMD EPYC).", "r²SCAN+SOC single point with band energies, 6 runs (12 atoms, 81 k-points): from 9 s (bands at 5 k-points) to 42 s (bands at 46 k-points) on 16 vCPUs, summing to 2.7 min.", "Gaussian-process model of a hybrid's correction to the bands, 3 runs: 1 to 2 s each on 4 vCPUs (AMD EPYC), summing to 4 s.", "HSE06+SOC single point with band energies, 4 runs (12 atoms, 20 k-points, light settings): from 1.8 min (bands at 6 k-points) to 2.1 min (bands at 9 k-points) on 32 vCPUs (Intel Xeon), summing to 7.8 min.", "r²SCAN+SOC single point with band energies (12 atoms, 81 k-points, bands at 83 k-points): 9.7 min on 16 vCPUs (Intel Xeon).", "BoltzTraP2, band interpolation and Boltzmann transport, 3 runs (12 atoms, 9 bands): from 7 s (173 irreducible k-points) to 8 s (227 irreducible k-points) on 4 vCPUs (AMD EPYC), summing to 23 s.", "BoltzTraP2, band interpolation and search for valleys (12 atoms, 9 bands, 150 irreducible k-points): 4 s on 4 vCPUs (AMD EPYC).", "Together these used 7.6 vCPU-hours."]}}